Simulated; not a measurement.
{"material": "R-3m YOF(0001) on monolayer WS₂", "what": "A dielectric film's permittivity, and the inverse capacitance of its ideal interface, calculated in r²SCAN+rVV10", "check_against_measurements": "The interface capacitance from this method failed its check against measurements, so it is only an ideal, abrupt interface's and shouldn't be taken for a real device's. On six measured capacitors it did worse than guessing, being about 60 m²/F too low for two of amorphous Al₂O₃, for which sapphire stood in, and from 7 too low to 9 too high for the others. The permittivities were far better than guessing, but also missed the bars that were set beforehand: the static one through a few crystals with soft modes, and the electronic one narrowly.", "cell": {"method": "Both lattices are from r²SCAN+rVV10 in VASP, and the channel is strained to fit the film. This is the pair's smallest fit, whose faces needn't be those that would grow. The learned potential PET-MAD, with D3's dispersion, relaxed 32 placings and chose the endings and how the two lie, on a thicker channel that was then cut to one layer. r²SCAN+rVV10 in our DFT code then relaxed the stack to 0.01 eV/Å, within any symmetry that it nearly had, and with the channel's furthest plane of atoms held where that potential left it. The DFT runs have no spin. It wasn't searched for unstable modes, and nothing tests whether the two would react.", "film": {"bulk_lattice_lengths_A": [3.786, 3.786, 18.832], "atoms": 216, "thickness_between_outer_atoms_A": 23.8, "plane_at_the_interface_before_relaxing": "9 F"}, "channel": {"bulk_lattice_lengths_A": [3.167, 3.167, 12.419], "atoms": 39, "thickness_between_outer_atoms_A": 3.2, "plane_at_the_interface_before_relaxing": "13 S", "strain_in_the_plane": "−0.5% and −0.5%"}, "shortest_distance_across": "2.93 Å, from the channel's S to the film's F"}, "warnings": ["The film meets the channel with a bare cut of its crystal, whose atoms lack neighbours. A real, passivated face may lie further off, and each Å of vacuum adds 11.3 m²/F."], "definitions": "The permittivity is along the film's normal. For a film of thickness t, 1/C per area is t/(ε ε₀) plus this one interface's inverse capacitance, and a capacitor's other interface adds its own. t counts from where the film would begin if all its atoms had the density of its middle, and each Å by which that plane is moved into the film adds 11.29/ε m²/F. A negative value only means that the film acts thinner than t. The added oxide thickness is the same quantity in Å of SiO₂. The channel's quantum capacitance is left out, and is a further term in series, which can be far larger. Here t counts from 2.13 Å above the channel's highest atom. Our DFT code's own output counts t from the input's dielectric_boundary, midway between the two sides, so it prints another value.", "with_relaxed_ions": {"method": "r²SCAN+rVV10, on 3×3 k-points with 0.026 eV of Fermi–Dirac smearing. A charged sheet over the film draws in 3×10¹² electrons per cm², and the values come from a straight line through the potential's change in the film. The ions relax in its field, at 0 K, with the film free along its normal and in shear but clamped in its plane. Constant forces cancel those that the first relaxation left.", "program": "Our DFT code (PAW, 500 eV)", "known_error": "The permittivity was a median of 4% from measurements at room temperature, on 39 crystals, but four of the five measured above 30 came out 18 to 110% too high. The inverse capacitance failed its check, and in trials on about 40 stacks a thicker film, a tighter relaxation or an electrode's finer k-mesh moved it by up to 0.8 m²/F, but for one that then fell into another structure.", "warnings": ["Some of these results are doubtful; see the notes after them."], "errors_from_the_lines_bend_and_any_leak_alone": {"permittivity": 0.8, "inverse_capacitance_m2_per_F": 1.0}, "static_permittivity": 11.3, "inverse_interface_capacitance_m2_per_F": 11.0, "added_oxide_thickness_A": 3.8, "notes_on_the_results": {"warnings": ["The gate stack's results may be inaccurate because the permittivity varies by 7.4% near the middle of the film. Use a thicker film of one material."]}}, "with_frozen_ions": {"method": "r²SCAN+rVV10, on 3×3 k-points with 0.026 eV of Fermi–Dirac smearing. A charged sheet over the film draws in 3×10¹² electrons per cm², and the values come from a straight line through the potential's change in the film. The ions are frozen.", "program": "Our DFT code (PAW, 500 eV)", "known_error": "The permittivity was 5% too high on average, against 36 measured crystals. This inverse capacitance wasn't compared with measurements. A k-mesh twice as fine moved it by up to 0.3 m²/F on ten electrodes. VASP repeated it within 0.5 on five of the six stacks that had a value in both codes.", "warnings": ["Some of these results are doubtful; see the notes after them."], "why_null": "The inverse capacitance's own estimated error is 1.7 m²/F.", "errors_from_the_lines_bend_and_any_leak_alone": {"permittivity": 0.1, "inverse_capacitance_m2_per_F": 2.0}, "electronic_permittivity": 3.11, "inverse_interface_capacitance_m2_per_F": null, "added_oxide_thickness_A": null, "notes_on_the_results": {"warnings": ["The gate stack's results may be inaccurate because the permittivity varies by 3.5% near the middle of the film. Use a thicker film of one material."]}}, "bulk_crystal": {"method": "The dielectric response of the film's bulk crystal in r²SCAN+rVV10, along the film's normal, at 0 K and in a fixed cell", "program": "our DFT code", "known_error": "Against measurements, the electronic value was 5% too high on average (41 crystals). The static one was a median of 5% off (43), but up to 60% too high where a mode is soft, and over three times too high in rutile.", "pressure_at_this_lattice_GPa": 0.0, "static_permittivity": 11.3, "electronic_permittivity": 3.11}, "structure": {"about": "As relaxed above. The first 216 atoms are the film's.", "cell_in_the_plane_A": [[11.358, 0.0], [-5.679, 9.836]], "symbols": "F Y O O Y F F Y O O Y F F Y O O Y F F Y O O Y F F Y O O Y F F Y O O Y F F Y O O Y F F Y O O Y F F Y O O Y F F Y O O Y F F Y O O Y F F Y O O Y F F Y O O Y F F Y O O Y F F Y O O Y F F Y O O Y F F Y O O Y F F Y O O Y F F Y O O Y F F Y O O Y F F Y O O Y F F Y O O Y F F Y O O Y F F Y O O Y F F Y O O Y F F Y O O Y F F Y O O Y F F Y O O Y F F Y O O Y F F Y O O Y F F Y O O Y F F Y O O Y F F Y O O Y F F Y O O Y F F Y O O Y F F Y O O Y F S W S S W S S W S S W S S W S S W S S W S S W S S W S S W S S W S S W S S W S", "positions_A": "-0.01 2.17 35.75; -1.90 3.27 34.69; 1.89 1.08 34.13; 1.89 3.27 32.44; 1.89 1.08 31.88; -0.01 2.17 30.84; 1.89 1.08 29.47; -0.01 2.17 28.43; -0.01 -0.01 27.87; -0.01 2.17 26.16; -1.90 3.27 25.60; 1.89 1.08 24.55; 1.89 3.27 23.20; 1.89 1.08 22.15; -0.01 2.17 21.59; 1.89 1.08 19.88; -0.01 2.17 19.32; -0.01 -0.01 18.28; -0.01 2.17 16.91; 9.46 3.26 15.87; 1.89 1.08 15.31; 1.88 3.27 13.62; 1.88 1.08 13.06; -0.02 2.18 12.01; -1.90 5.45 35.75; -3.79 6.54 34.69; -0.01 4.36 34.13; -0.01 6.54 32.44; -0.01 4.36 31.88; -1.90 5.45 30.84; -0.01 4.36 29.47; -1.90 5.45 28.43; -1.90 3.27 27.87; -1.90 5.45 26.16; -3.79 6.54 25.60; -0.01 4.36 24.55; -0.01 6.54 23.20; -0.01 4.36 22.15; -1.90 5.45 21.59; -0.01 4.36 19.88; -1.90 5.45 19.32; -1.90 3.26 18.28; -1.90 5.45 16.92; -3.79 6.55 15.87; -0.01 4.36 15.31; -0.01 6.54 13.63; -0.01 4.36 13.06; -1.90 5.45 12.00; -3.79 8.73 35.75; -5.69 9.82 34.69; -1.90 7.64 34.13; 3.78 -0.01 32.44; -1.90 7.64 31.88; -3.79 8.73 30.84; -1.90 7.64 29.47; -3.79 8.73 28.43; -3.79 6.54 27.87; -3.79 8.73 26.16; -5.68 9.82 25.60; -1.90 7.64 24.55; -1.90 9.82 23.20; -1.90 7.64 22.15; -3.79 8.73 21.59; -1.90 7.64 19.88; -3.79 8.73 19.32; -3.79 6.55 18.28; -3.79 8.73 16.92; 11.35 -0.01 15.87; -1.90 7.64 15.31; -1.90 9.82 13.62; -1.90 7.63 13.06; -3.80 8.73 12.01; 3.78 2.17 35.75; 1.89 3.27 34.69; 5.67 1.08 34.13; 5.67 3.27 32.44; 5.67 1.08 31.88; 3.78 2.17 30.84; 5.67 1.08 29.47; 3.78 2.17 28.43; 3.78 -0.01 27.87; 3.78 2.17 26.16; 1.89 3.27 25.60; 5.67 1.08 24.55; 5.67 3.27 23.20; 5.67 1.08 22.15; 3.78 2.17 21.59; 5.67 1.08 19.88; 3.78 2.17 19.32; 3.78 -0.01 18.28; 3.78 2.17 16.91; 1.88 3.27 15.87; 5.67 1.08 15.31; 5.68 3.26 13.62; 5.67 1.07 13.06; 3.77 2.16 12.05; 1.89 5.45 35.75; -0.01 6.54 34.69; 3.78 4.36 34.13; 3.78 6.54 32.44; 3.78 4.36 31.88; 1.89 5.45 30.84; 3.78 4.36 29.47; 1.89 5.45 28.43; 1.89 3.27 27.87; 1.89 5.45 26.16; -0.01 6.54 25.60; 3.78 4.36 24.55; 3.78 6.54 23.20; 3.78 4.36 22.15; 1.89 5.45 21.59; 3.78 4.36 19.88; 1.89 5.45 19.32; 1.89 3.26 18.28; 1.89 5.45 16.91; -0.01 6.54 15.87; 3.78 4.36 15.31; 3.79 6.55 13.62; 3.78 4.36 13.07; 1.89 5.47 12.02; -0.01 8.73 35.75; -1.90 9.82 34.69; 1.89 7.64 34.13; 7.57 -0.01 32.44; 1.89 7.64 31.88; -0.01 8.73 30.84; 1.89 7.64 29.47; -0.01 8.73 28.43; -0.01 6.54 27.87; -0.01 8.73 26.16; -1.90 9.82 25.60; 1.89 7.64 24.55; 1.89 9.82 23.20; 1.89 7.64 22.15; -0.01 8.73 21.59; 1.89 7.64 19.88; -0.01 8.73 19.32; -0.01 6.54 18.28; 0.00 8.73 16.92; -1.90 9.82 15.87; 1.89 7.63 15.31; 1.89 9.82 13.62; 1.89 7.63 13.06; -0.01 8.72 12.00; 7.57 2.17 35.75; 5.67 3.27 34.69; 9.46 1.08 34.13; -1.90 3.27 32.44; 9.46 1.08 31.88; 7.57 2.17 30.84; 9.46 1.08 29.47; 7.57 2.17 28.43; 7.57 -0.01 27.87; 7.57 2.17 26.16; 5.67 3.27 25.60; 9.46 1.08 24.55; 9.46 3.27 23.20; 9.46 1.08 22.15; 7.57 2.17 21.59; 9.46 1.08 19.88; 7.57 2.17 19.32; 7.57 -0.01 18.28; 7.56 2.17 16.91; 5.67 3.26 15.87; 9.46 1.08 15.31; 9.45 3.27 13.62; 9.46 1.08 13.05; 7.57 2.15 12.01; 5.67 5.45 35.75; 3.78 6.54 34.69; 7.57 4.36 34.13; -3.79 6.54 32.44; 7.57 4.36 31.88; 5.67 5.45 30.84; 7.57 4.36 29.47; 5.67 5.45 28.43; 5.67 3.27 27.87; 5.67 5.45 26.16; 3.78 6.54 25.60; 7.57 4.36 24.55; 7.57 6.54 23.20; 7.57 4.36 22.15; 5.67 5.45 21.59; 7.57 4.36 19.88; 5.67 5.45 19.32; 5.67 3.27 18.28; 5.67 5.45 16.91; 3.78 6.55 15.87; 7.56 4.36 15.31; -3.79 6.55 13.63; 7.57 4.36 13.06; 5.70 5.45 12.02; 3.78 8.73 35.75; 1.89 9.82 34.69; 5.67 7.64 34.13; -0.01 -0.01 32.44; 5.67 7.64 31.88; 3.78 8.73 30.84; 5.67 7.64 29.47; 3.78 8.73 28.43; 3.78 6.54 27.87; 3.78 8.73 26.16; 1.89 9.82 25.60; 5.67 7.64 24.55; 5.67 9.82 23.20; 5.67 7.64 22.15; 3.78 8.73 21.59; 5.67 7.64 19.88; 3.78 8.73 19.32; 3.78 6.54 18.28; 3.78 8.73 16.91; 1.89 9.82 15.87; 5.68 7.64 15.31; -0.01 -0.01 13.62; 5.68 7.64 13.06; 3.79 8.73 12.00; 6.20 0.09 6.04; 5.76 1.87 7.58; 6.19 0.12 9.17; 4.01 2.36 6.00; 3.57 4.13 7.56; 4.01 2.38 9.13; -2.54 9.16 6.03; 2.70 1.10 7.58; -2.54 9.19 9.17; 1.80 4.64 6.01; 1.38 6.40 7.60; 1.83 4.62 9.15; 0.94 1.60 6.03; 0.51 3.37 7.60; 0.97 1.61 9.17; 5.75 8.42 6.05; 11.00 0.35 7.62; 5.75 8.41 9.19; -0.37 6.90 6.04; -0.79 8.67 7.61; -0.36 6.90 9.18; -1.24 3.88 6.04; -1.67 5.64 7.61; -1.23 3.88 9.18; 9.25 0.85 6.06; 8.81 2.62 7.62; 9.25 0.86 9.20; 2.69 7.67 6.04; 2.26 9.43 7.62; 2.69 7.65 9.18; -3.42 6.16 6.04; -3.86 7.92 7.61; -3.43 6.15 9.18; 7.08 3.13 6.03; 6.62 4.89 7.59; 7.05 3.14 9.16; 4.88 5.41 6.01; 4.44 7.16 7.61; 4.86 5.38 9.15"}, "run_times": ["structure search with the learned potential PET-MAD and D3 (294 atoms): 624 s on 16 vCPUs (AMD EPYC).", "r²SCAN+rVV10 relaxation of the stack in our DFT code (255 atoms): 415 s on 32 vCPUs (AMD EPYC).", "r²SCAN+rVV10 gating of the stack with frozen ions in our DFT code (255 atoms): 1,008 s on 32 vCPUs (AMD EPYC).", "r²SCAN+rVV10 gating of the stack with relaxed ions in our DFT code (255 atoms): 5,361 s on 60 vCPUs (Intel Xeon).", "r²SCAN+rVV10 dielectric response of the bulk crystal in our DFT code (6 atoms): 47 s on 16 vCPUs (AMD EPYC)."]}